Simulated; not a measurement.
{"formula": "Cs4Mg3H10", "space_group": "Cmce", "property": "point defect", "of": {"defect": "interstitial Cs"}, "method": {"name": "HSE06 supercell at one k-point, with the atoms held where r²SCAN left them after a search in PBEsol, and corrected for its size", "program": "VASP 6.6.1, with our DFT code for the band gap and the permittivities, and pydefect 0.10.1 for the correction"}, "notes": ["Charges from +1 to −1 were calculated, in a supercell of 102 atoms whose images lie 11.9 Å apart. There, at one mean-value k-point, away from Γ, VASP relaxed six defect structures with PBEsol, and then, with r²SCAN, the best at each charge that the defect held. A relaxation stops, often at its first step in the second functional, once it is predicted to gain under 4 meV more in the first or 8 meV in the second, and that gain is counted. One that runs out of steps may have up to 50 meV left. The size correction (after Kumagai and Oba) uses a static permittivity of 7.1 to 9.8 by axis.", "Only its likeliest places were calculated, so a lower one may have been missed. Only the nearest neighbours are listed, so longer bonds may be left out.", "The remaining notes are on the crystal's structure and ground state.", "The measured crystal that matches it was made under high pressure, and may be only metastable at normal pressure.", "The gap in r²SCAN is typically 20 to 30% too narrow, by our tests."], "caution": "Some of these results are doubtful; see the notes after them.", "values": {"host_band_gap_eV": 4.27, "stable_charges": [1, 0], "further_charges_may_be_stable": true, "transition_levels": [{"charges": "+1/0", "above_valence_band_eV": null, "below_conduction_band_eV": null}]}, "structure": {"cell": {"a": 6.236, "b": 14.729, "c": 13.708}, "sites": [["Cs", "8f", 0, 0.0464, 0.3609], ["Cs", "8f", 0, 0.2459, 0.1056], ["Mg", "4a", 0, 0, 0], ["Mg", "8f", 0, 0.1168, 0.8441], ["H", "8e", 0.25, 0.3918, 0.25], ["H", "8f", 0, 0.0235, 0.1416], ["H", "8f", 0, 0.2553, 0.3535], ["H", "16g", 0.2056, 0.0945, 0.9603]], "relaxed_in": "r²SCAN", "starting_structure": "a measured one, of the deuterated compound, from the Crystallography Open Database"}, "ground_state": {"method": "r²SCAN", "program": "our DFT code", "energy_above_hull_meV_per_atom": 0, "magnetic_order": "none"}, "notes_on_the_results": {"notes": ["VASP then ran HSE06 on three of the defect's structures and on the perfect cell, with the atoms held. Those are the states that were stable in r²SCAN or might become so, and the hybrid hasn't tested any other charge. The valence-band top is the perfect cell's highest level, moved by r²SCAN's step from its k-point to the true top, and the gap of 4.3 eV is HSE06's by our DFT code.", "As the Fermi level rises through the gap, the defect's charge goes from +1 to 0. (+1/0) isn't settled: at a charge of 0, the study in r²SCAN, with self-interaction taken out, traps its electron, and the hybrid binds it less than that study does, and by under 0.6 eV if at all, on a structure from that study. It isn't known whether the defect can turn negative.", "Counting from the valence-band top, the study from r²SCAN's energies, in the same gap, has (+1/0) at 3.34 eV. That study's energy at a charge of 0 isn't plain r²SCAN's, whose self-interaction tends to spread a carrier. The trapped electron's energy is taken from its orbital, as calculated in the same structure without that carrier. Not all of that study's levels are settled.", "At a charge of +1, it has 5 H at 2.70 to 3.05 Å, and 2 Cs atoms have moved 0.7 to 0.8 Å away from it.", "With self-interaction taken out, the study in r²SCAN traps an electron 0.93 eV from the conduction-band bottom, at a charge of 0. Methods can differ by half an eV or more on such a carrier, even on one structure.", "These further numbers aren't settled. A state at a charge of 0 isn't counted, since a carrier is bound less than in r²SCAN with its self-interaction taken out. If it is counted, then by HSE06's own states, at +1 and 0, (+1/0) lies 0.53 eV below the conduction-band bottom.", "No starting structure put a second electron into the first one's distortion, so a state with two may lie lower than any here, which would deepen its level or add one.", "HSE06 often makes so wide a gap too narrow, by a few tenths of an eV or, in the widest, by over 2 eV, so levels may lie further from one edge or both than is given, and one just inside the true gap may be missed."], "on_the_method": {"known_error": "This sort of defect wasn't checked systematically, but donors' levels deeper than 0.1 eV were 0.3 eV from measured ones on average, and anion vacancies' 0.5 eV."}}, "run_times": {"this_property": ["Our DFT code, r²SCAN single point (34 atoms, 16 k-points): 19 s on 4 vCPUs (Intel Xeon).", "Our DFT code, HSE06 single point with band energies (34 atoms, 12 k-points, bands at 2 k-points): 2.5 min on 16 vCPUs (AMD EPYC).", "Our DFT code, r²SCAN single point with band energies (34 atoms, 40 k-points, bands at 4 k-points): 7 s on 16 vCPUs (AMD EPYC).", "Our DFT code, r²SCAN DFPT Γ-point phonons, permittivity and Born charges with their ground state (34 atoms, 16 k-points, further k-points of its own for the field's response): 74 s on 16 vCPUs (AMD EPYC).", "pydefect, finite-size charge corrections, 14 runs: 2 to 4 s each on 4 vCPUs, summing to 35 s.", "Its runs, timed or not, include those on the perfect crystal, and the semilocal search for the defect's structures."]}}